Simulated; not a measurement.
{"formula": "Hf2Co12Si7", "space_group": "P-6", "property": "relaxed structure and formation energy", "method": {"name": "r²SCAN", "program": "dft", "known_error": "On magnetic metals in our tests, it missed measured formation enthalpies by 0.08 eV per atom and volumes by 2% on average. Its competing phases and elements may have used any of our builds. Put on one zero, their energies agreed within 0.13 meV per atom in nine of ten, but about one magnetic run in fifty ended in another state."}, "notes": ["A learned potential took the relaxation's first steps, and DFT finished it. No distortion of lower symmetry was looked for, except any that an order of spins or orbitals brings, so the crystal may be unstable against one.", "The values with spin–orbit coupling rest on a further run, with no atom moved and the spins started along c. All the others leave it out.", "The hull is built from a list of measured and predicted phases of these elements, in the same method. Most of those were relaxed by a learned potential and then loosely by DFT, which in a few left the potential's cell as it was.", "In our tests the cohesive energies of 22 transition metals missed by 0.4 eV per atom on average, and a compound carries its elements' errors in proportion.", "The states at the Fermi level are averaged over about 0.1 eV.", "A label such as Hf1 counts that element's sites, in the structure's order.", "The formation energy is relative to hcp Hf, ferromagnetic fcc Co (lower in r²SCAN than its usual form) and diamond Si.", "Our list of phases has no other structure of this formula, so none was compared.", "r²SCAN puts the magnetic metals Cr, Fe and Co too low in energy beside many of their compounds, so one that has been made can seem unstable, most of all where that element is among its competing phases. In our tests, the formation energies of CoSb, Co₂P, Zr₂Co, HfCo₂, FeGe, FeSi and Cr₃Si lay about 0.1 to 0.2 eV per atom above measured ones, but those of Pt's alloys with Cr or Fe (CrPt₃, FePt, FePt₃ and Fe₃Pt) lay about as far below.", "r²SCAN can give a metal moments that are too large, or that the real one lacks, and can choose the wrong order."], "values": {"formation_energy_eV_per_atom": -0.474, "energy_above_hull_meV_per_atom": 18, "cohesive_energy_eV_per_atom": 5.34, "band_gap_eV": 0.0, "states_at_fermi_level_per_eV_per_atom": 0.54, "unenhanced_sommerfeld_coefficient_mJ_per_K2_per_mol_of_atoms": 1.28, "density_g_per_cm3": 8.45, "volume_Å3_per_atom": 11.8, "magnetic_order": "ferromagnetic", "kind_of_order_is_decided_in_this_method": true, "net_moment_μB_per_formula_unit": 5.33, "formation_energy_with_spin_orbit_eV_per_atom": -0.474, "band_gap_with_spin_orbit_eV": 0.0, "states_at_fermi_level_with_spin_orbit_per_eV_per_atom": 0.55, "dimensions_of_bonding": 3, "is_polar": false, "nearest_neighbours_Å": {"Co–Si": 2.18, "Hf–Si": 2.81}, "neighbours": {"Hf1": "6 Si at 2.81 Å, 12 Co (6 at 2.94, 3 at 2.99 and 3 at 3.13 Å) and 2 Hf at 3.59 Å", "Hf2": "6 Si at 2.81 Å, 9 Co (6 at 2.91 and 3 at 3.09 Å) and 2 Hf at 3.59 Å [3 more Co at 3.50 Å]", "Co1 and Co3": "4 Si at 2.21 to 2.29 Å, 5 Co at 2.45 to 2.83 Å and 3 Hf at 2.91 to 3.13 Å", "Co2": "4 Si (1 at 2.18, 1 at 2.21 and 2 at 2.24 Å), 7 Co at 2.45 to 2.68 Å and 1 Hf at 2.99 Å [distorted cuboctahedron]", "Co4": "5 Si (1 at 2.32, 2 at 2.44 and 2 at 2.47 Å) and 9 Co at 2.59 to 2.88 Å", "Si1": "9 Co (3 at 2.18 and 6 at 2.44 Å) [tricapped trigonal prism]", "Si2": "7 Co at 2.21 to 2.47 Å and 2 Hf at 2.81 Å", "Si3": "7 Co at 2.22 to 2.32 Å and 2 Hf at 2.81 Å"}, "shortest_distances_of_other_pairs_Å": {"Si–Si": 3.23}, "lowest_mixture_of_other_formulas": [{"formula": "Hf6Co16Si7", "space_group": "Fm-3m", "share_of_atoms": 0.46, "formation_energy_eV_per_atom": -0.605, "structure_is_from": "the Materials Project"}, {"formula": "CoSi", "space_group": "P2_13", "share_of_atoms": 0.349, "formation_energy_eV_per_atom": -0.479, "structure_is_from": "the Materials Project"}, {"formula": "Co3Si", "space_group": "Fm-3m", "share_of_atoms": 0.191, "formation_energy_eV_per_atom": -0.24, "structure_is_by_analogy": true}], "energy_above_that_mixture_meV_per_atom": 18}, "structure": {"cell": {"a": 8.932, "c": 3.586}, "sites": [["Hf", "1a", 0, 0, 0], ["Hf", "1d", "1/3", "2/3", 0.5], ["Co", "3j", 0.1024, 0.3905, 0], ["Co", "3j", 0.3857, 0.2069, 0], ["Co", "3k", 0.0486, 0.7668, 0.5], ["Co", "3k", 0.5508, 0.119, 0.5], ["Si", "1e", "2/3", "1/3", 0], ["Si", "3j", 0.0724, 0.6218, 0], ["Si", "3k", 0.2607, 0.0409, 0.5]], "relaxed_in": "r²SCAN", "before_relaxation": {"source": "a calculated one from the Alexandria database", "space_group": "P-6", "cell": {"a": 9.035, "c": 3.572}, "sites": [["Hf", "1a", 0, 0, 0], ["Hf", "1d", "1/3", "2/3", 0.5], ["Co", "3j", 0.1064, 0.3939, 0], ["Co", "3j", 0.3869, 0.2057, 0], ["Co", "3k", 0.047, 0.769, 0.5], ["Co", "3k", 0.5392, 0.0988, 0.5], ["Si", "1e", "2/3", "1/3", 0], ["Si", "3j", 0.0698, 0.6203, 0], ["Si", "3k", 0.2602, 0.0399, 0.5]]}}, "notes_on_the_results": {"notes": ["The relaxed crystal is itself among the listed phases, one from Alexandria."]}, "run_times": {"relaxation_and_ground_state": ["The learned potential PET-OMat, first guess at the structure, which DFT may not use (21 atoms): 15 s on 4 vCPUs (AMD EPYC).", "r²SCAN single point (21 atoms, 63 k-points, spin-polarised): 39 s on 4 vCPUs (AMD EPYC).", "r²SCAN single point, 15 runs: from 17 s (21 atoms, 275 k-points, light settings) to 2.5 min (21 atoms, 275 k-points, spin-polarised, light settings) on 16 vCPUs, summing to 17 min.", "r²SCAN relaxation, 3 runs (spin-polarised): from 52 s (21 atoms, 275 k-points, 6 steps) to 2.5 min (42 atoms, 150 k-points, 5 steps) on 16 vCPUs (AMD EPYC), summing to 5.6 min.", "r²SCAN single point with band energies (21 atoms, 504 k-points, bands at 132 k-points, spin-polarised): 2.2 min on 16 vCPUs (Intel Xeon).", "r²SCAN single point with density of states (21 atoms, 128 k-points, 1,024-point k-mesh for the density of states, spin-polarised): 52 s on 16 vCPUs (Intel Xeon).", "r²SCAN+SOC single point with density of states (21 atoms, 128 k-points, 1,024-point k-mesh for the density of states): 2.7 min on 16 vCPUs (AMD EPYC).", "Together these used 7.6 vCPU-hours."]}}